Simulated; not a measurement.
{"capacitor": "A film of wurtzite GaN (0001), 8 cation planes thick, at the polar bulk's lattice, between Ta(110) electrodes", "model": "It's a periodic stack at 0 K, which starts as one domain with abrupt, coherent interfaces, though the search may move their outermost anions. One slab of the electrode joins the film's top to the next image's bottom, which shorts the capacitor. The cell's area is 43.8 Å², each plane has 5 of the film's cations, and the electrodes are strained onto it. Unless a change is named, the film starts stoichiometric, in whole bilayers. Polarisation is counted from the flat, layered form's, so it points to the metal-polar face.", "method": "Plane-wave PAW DFT in VASP 6.6.1 at 520 eV, with 4 irreducible k-points, Gaussian smearing of 0.15 eV and no spin. For each face the learned potential PET-MAD proposed structures, from a basin-hopping search of the registry and the outermost atoms' places, at one orientation of the electrode. Where it found several low ones, they were ranked by three DFT steps each, in a film of 6 cation planes whose middle was held as in the bulk. The whole stack's atoms and its third cell vector were then relaxed in r²SCAN+rVV10, with PET-MAD proposing the steps. Every other method is a single point on that structure. A barrier is the distance from the Fermi level to the film's band edge, extrapolated to its outermost cations along the straight line of the electrostatic potential at its middle's atoms, whose slope is the field. In a polar (001) fluorite that line is fitted with a tail from each face, which falls to 31% a plane, so its field is the one that the middle would have without the faces' distortions. r²SCAN+rVV10's edges are those of a crystal that repeats the film's middle, on a Γ-centred mesh and without spin–orbit coupling. Each other method's edges are those, moved by its difference from r²SCAN+rVV10 in the bulk. r²SCAN+rVV10, PBEsol, LDA and RPBE, whose gaps are too small, are each self-consistent in the whole stack. The values with HSE06's edges keep r²SCAN+rVV10's potential and Fermi level in the stack. The polarisation is the Berry phase of the crystal that repeats the middle, and the displacement field adds the electrons' response to the film's field, by PBEsol's optical permittivity. A layer's offset is null where it lacks a fifth or more of the bulk's anions. A contact is a pair within 1.2 times the sum of its covalent radii, and isn't a bond where anions lie between two metals.", "known_errors": "These ideal interfaces miss our marks against measured ones, which are rough, oxidised and full of defects. Our 52 barriers with HSE06's edges are a mean of 0.6 eV (28%) off, counting three that we couldn't calculate as wholly wrong, and their changes between electrodes 0.47 eV (94%), with 71% of signs right. In GaN the Fermi level always came out too near the valence band, by up to 1.2 eV. In our own tests, HSE06 in the whole stack differed from its edges alone by a mean of 0.15 eV, and by up to 0.7 (25%). An electrode twice as thick moved two stacks' barriers by up to 0.07 eV (3%), and Quantum ESPRESSO matched VASP's PBEsol barriers to a mean of 0.01 eV (under 1%). The barriers' changes on switching also miss our mark. Eight are a mean of 0.7 eV (130%) from measured ones, which is worse than guessing no change. SrRuO₃'s screening length on BaTiO₃ is 2.1 and 3.4 times two measured ones. An electrode twice as thick moved two stacks' changes by 0.05 eV (14 and 10%). Faces of nearly the same energy can have very different barriers, and the search can miss a lower one. Between HfO₂, Hf₀.₅Zr₀.₅O₂ and ZrO₂ on one electrode, beyond the usual shift between those films, 30% of the barriers differed by over 0.25 eV (14% of their mean), and the worst by 2.5 eV, which can reverse the change on switching. So such a difference may come from the face that was found, and not from the film or electrode.", "numerical_checks": "The relaxation took 7 DFT points, and left a largest force of 0.029 eV/Å. A single point with spin ended with no moment over 0.05 µB. A finer k-mesh moves PBEsol's barriers by up to 0.041 eV (2.2% of its gap), and the voltage across the film from 1.293 to 1.255 V (by 3%).", "doubts": ["Some of these results are doubtful; see the notes after them."], "the_film's_bulk": {"lattice": "stress-free", "atoms_in_its_cell": 4, "that_cell's_r²SCAN+rVV10_edges_A": [3.181, 3.181, 5.181], "angles_deg": [90.0, 90.0, 120.0], "gaps_eV": {"r²SCAN+rVV10": 2.32, "PBEsol": 1.91, "LDA": 1.96, "RPBE": 2.01, "TASK": 3.0, "HSE06": 3.25}, "the_polar_phase's_r²SCAN+rVV10_polarisation_across_the_film_uC_per_cm2": 133.9, "its_PBEsol_optical_permittivity": 5.9}, "the_electrodes": {"crystal": "bcc Ta", "face": "Ta(110)", "r²SCAN+rVV10_bulk_a_b_c_A": [3.295, 3.295, 3.295], "principal_strains_to_fit_the_film_percent": [-1.4, -3.4], "atomic_planes": 5, "atoms_in_its_first_plane": {"Ta": 6}}, "polarised_upwards": {"outcome": "It stays polar, with 102% of the bulk's polarisation across its middle.", "between_the_outermost_cation_planes_A": 18.11, "barriers_at_the_bottom_and_top_eV": {"HSE06's edges on r²SCAN+rVV10's line-up": {"for_electrons": [-0.06, 1.39], "for_holes": [3.28, 1.83]}, "r²SCAN+rVV10": {"for_electrons": [-0.43, 1.01], "for_holes": [2.72, 1.27]}, "PBEsol": {"for_electrons": [-0.55, 0.75], "for_holes": [2.43, 1.13]}, "LDA": {"for_electrons": [-0.49, 0.8], "for_holes": [2.43, 1.14]}, "RPBE": {"for_electrons": [-0.52, 0.81], "for_holes": [2.5, 1.17]}, "PBEsol_on_a_finer_k-mesh": {"for_electrons": [-0.51, 0.75], "for_holes": [2.38, 1.13]}}, "r²SCAN+rVV10_in_the_middle": {"upward_polarisation_of_its_structure_at_no_field_uC_per_cm2": 137.1, "upward_displacement_field_uC_per_cm2": 141.3, "strain_across_the_film_percent": 0.1}, "r²SCAN+rVV10_cation_planes_from_the_bottom": {"height_A": [0.0, 2.58, 5.17, 7.76, 10.35, 12.95, 15.56, 18.11], "cations'_offset_above_their_layer's_anions_A": [1.66, 0.65, 0.65, 0.66, 0.66, 0.66, 0.67, -0.97], "that_offset_in_the_bulk_A": [0.64, 0.64, 0.64, 0.64, 0.64, 0.64, 0.64, 0.64], "states_at_the_Fermi_level_per_eV_and_cation": [0.071, 0.0076, 0.0016, 0.00055, 0.00093, 0.0055, 0.034, 0.13], "cations'_mean_Bader_charge_e": [0.75, 1.61, 1.62, 1.62, 1.62, 1.61, 1.4, 0.42]}, "r²SCAN+rVV10_structure": {"formula": "N40Ga40Ta30", "cell_A": [[0.0, 5.51, 0.0], [-7.953, 2.755, 0.0], [-3.37, -0.091, 32.874]], "only_these_atoms_are_printed": "those from 0.7 Å inside the outermost cations' planes to 3.7 Å outside"}}, "notes_on_the_results": {"doubts": ["In this stack, the bottom face reacted in the search and isn't abrupt, as the electrode took 5 of the film's N in each cell, against 5 of its cations in a plane.", "In this stack, the top face reacted in the search and isn't abrupt, as the electrode took 3 of the film's N in each cell, against 5 of its cations in a plane.", "In this stack, in r²SCAN+rVV10 a band edge at a face is within 0.3 eV of the Fermi level or past it, so carriers may spill into the film and screen it more than they would with the true gap."]}, "run_times": ["r²SCAN+rVV10 relaxation of the film's bulk crystal in VASP (4 atoms): 376 s on 32 vCPUs (AMD EPYC).", "r²SCAN+rVV10, PBEsol, LDA, RPBE, TASK band edges of the film's bulk crystal in VASP (4 atoms): 32 s on 32 vCPUs (AMD EPYC).", "HSE06 band edges of the film's bulk crystal in VASP (4 atoms): 191 s on 32 vCPUs (AMD EPYC).", "r²SCAN+rVV10 Berry phases and PBEsol optical permittivity of the film's bulk crystal in VASP (4 atoms): 230 s on 32 vCPUs (AMD EPYC).", "r²SCAN+rVV10 relaxation of an electrode's bulk crystal in VASP (2 atoms): 173 s on 16 vCPUs (AMD EPYC).", "search for an interface's structure with the learned potential PET-MAD, 2 runs (70 atoms): 261 to 277 s each on 32 vCPUs (AMD EPYC).", "first relaxation of a capacitor with the learned potential PET-MAD, 7 runs (90 to 110 atoms): 13 to 20 s each on 8 vCPUs (AMD EPYC, Intel Xeon).", "r²SCAN+rVV10 relaxation of a capacitor in VASP, with steps from PET-MAD, 7 runs (90 to 110 atoms): 1,642 to 5,750 s each on 32 vCPUs (AMD EPYC, Intel Xeon).", "r²SCAN+rVV10 single point of a capacitor in VASP, with Bader charges by critic2 (110 atoms): 1,122 s on 32 vCPUs (AMD EPYC).", "PBEsol, LDA, RPBE single points of a capacitor in VASP (110 atoms): 1,561 s on 32 vCPUs (AMD EPYC).", "PBEsol single point of a capacitor in VASP (110 atoms): 1,075 s on 32 vCPUs (Intel Xeon).", "r²SCAN+rVV10 single point of a capacitor with spin in VASP (110 atoms): 4,466 s on 32 vCPUs (AMD EPYC).", "single points of a capacitor in VASP, with no result: 1,562 s on 32 vCPUs (AMD EPYC).", "r²SCAN+rVV10 band edges and Berry phase of a crystal that repeats the film's middle in VASP (4 atoms): 38 s on 32 vCPUs (AMD EPYC)."]}